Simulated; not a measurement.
{"formula": "In4SeS5", "space_group": "Pmmn", "property": "infrared spectrum", "method": {"name": "r²SCAN+rVV10, from the harmonic vibrations at Γ and the Born charges, with the response to a field in r²SCAN", "program": "dft", "known_error": "In our tests of r²SCAN on 200 measured infrared and Raman lines of 41 crystals, half of the frequencies were within 1.6% and nine in ten within 7%, soft ones worst, but no intensity was compared with a measurement."}, "notes": ["By symmetry, the optical modes are 9Ag + 5B1g + 8B2g + 8B3g, seen in Raman spectra alone; 8B1u + 7B2u + 7B3u, seen in infrared spectra alone; and 5Au, seen in neither.", "Only a few kinds of bond are examined in naming a mode's motion, so it may also stretch others.", "The lines are at their harmonic, transverse frequencies, and a negative one is imaginary. Stability away from Γ wasn't calculated. Intensities are areas, averaged over directions and for a mole of the formula as it's written. A relative one has the largest as 100, and is null where symmetry forbids the line. Brackets give the direction of the field that is absorbed. Only the main shares of the kinetic energy are given."], "caution": "The crystal's structure or ground state is in some doubt; see the notes after the results.", "values": {"infrared_active_lines": 22, "strongest_line_cm-1": null, "as_calculated_for_the_unstable_structure": {"strongest_line_cm-1": 265, "its_intensity_km_per_mol": 1022, "total_intensity_km_per_mol": 4044, "highest_polar_longitudinal_frequency_cm-1": 373, "lines": [{"frequency_cm-1": -34, "symmetry": "B2u (∥ b)", "relative_intensity": 19, "raman_active": false, "kinetic_energy": "In 88%"}, {"frequency_cm-1": -30, "symmetry": "B3g", "relative_intensity": null, "raman_active": true, "kinetic_energy": "In 98%"}, {"frequency_cm-1": 47, "symmetry": "Ag", "relative_intensity": null, "raman_active": true, "kinetic_energy": "In 95%"}, {"frequency_cm-1": 50, "symmetry": "Au", "relative_intensity": null, "raman_active": false, "kinetic_energy": "In 71%, S 29%"}, {"frequency_cm-1": 50, "symmetry": "B2g", "relative_intensity": null, "raman_active": true, "kinetic_energy": "In 72%, Se 20%"}, {"frequency_cm-1": 53, "symmetry": "B1g", "relative_intensity": null, "raman_active": true, "kinetic_energy": "In 87%"}, {"frequency_cm-1": 56, "symmetry": "B2u (∥ b)", "relative_intensity": 16, "raman_active": false, "kinetic_energy": "S 63%, In 34%"}, {"frequency_cm-1": 60, "symmetry": "B3g", "relative_intensity": null, "raman_active": true, "kinetic_energy": "In 86%"}, {"frequency_cm-1": 67, "symmetry": "B3u (∥ a)", "relative_intensity": 0, "raman_active": false, "kinetic_energy": "In 76%"}, {"frequency_cm-1": 68, "symmetry": "Ag", "relative_intensity": null, "raman_active": true, "kinetic_energy": "In 88%"}, {"frequency_cm-1": 73, "symmetry": "Au", "relative_intensity": null, "raman_active": false, "kinetic_energy": "In 59%, S 41%"}, {"frequency_cm-1": 77, "symmetry": "B3u (∥ a)", "relative_intensity": 0, "raman_active": false, "kinetic_energy": "In 63%, S 31%"}, {"frequency_cm-1": 82, "symmetry": "B1u (∥ c)", "relative_intensity": 19, "raman_active": false, "kinetic_energy": "In 92%"}, {"frequency_cm-1": 82, "symmetry": "B3g", "relative_intensity": null, "raman_active": true, "kinetic_energy": "In 65%, S 33%"}, {"frequency_cm-1": 82, "symmetry": "B2g", "relative_intensity": null, "raman_active": true, "kinetic_energy": "In 83%"}, {"frequency_cm-1": 92, "symmetry": "Ag", "relative_intensity": null, "raman_active": true, "kinetic_energy": "In 60%, Se 35%"}, {"frequency_cm-1": 99, "symmetry": "Au", "relative_intensity": null, "raman_active": false, "kinetic_energy": "S 70%, In 30%"}, {"frequency_cm-1": 107, "symmetry": "B1u (∥ c)", "relative_intensity": 3, "raman_active": false, "kinetic_energy": "In 53%, Se 26%, S 21%"}, {"frequency_cm-1": 118, "symmetry": "B1u (∥ c)", "relative_intensity": 9, "raman_active": false, "kinetic_energy": "S 56%, In 43%"}, {"frequency_cm-1": 119, "symmetry": "B2u (∥ b)", "relative_intensity": 7, "raman_active": false, "kinetic_energy": "Se 79%", "motion": "stretches In–Se"}, {"frequency_cm-1": 120, "symmetry": "B1g", "relative_intensity": null, "raman_active": true, "kinetic_energy": "S 71%, In 29%"}, {"frequency_cm-1": 121, "symmetry": "B3g", "relative_intensity": null, "raman_active": true, "kinetic_energy": "Se 85%", "motion": "stretches In–Se"}, {"frequency_cm-1": 129, "symmetry": "Ag", "relative_intensity": null, "raman_active": true, "kinetic_energy": "In 75%"}, {"frequency_cm-1": 129, "symmetry": "B3u (∥ a)", "relative_intensity": 0, "raman_active": false, "kinetic_energy": "S 80%, In 18%"}, {"frequency_cm-1": 148, "symmetry": "B2g", "relative_intensity": null, "raman_active": true, "kinetic_energy": "In 50%, S 49%"}, {"frequency_cm-1": 163, "symmetry": "B2u (∥ b)", "relative_intensity": 22, "raman_active": false, "kinetic_energy": "In 69%, S 29%"}, {"frequency_cm-1": 166, "symmetry": "B3g", "relative_intensity": null, "raman_active": true, "kinetic_energy": "S 75%, In 16%"}, {"frequency_cm-1": 167, "symmetry": "B1u (∥ c)", "relative_intensity": 19, "raman_active": false, "kinetic_energy": "In 60%, Se 22%, S 19%"}, {"frequency_cm-1": 171, "symmetry": "Ag", "relative_intensity": null, "raman_active": true, "kinetic_energy": "S 83%"}, {"frequency_cm-1": 177, "symmetry": "B1g", "relative_intensity": null, "raman_active": true, "kinetic_energy": "S 98%", "motion": "stretches In–S"}, {"frequency_cm-1": 186, "symmetry": "B2g", "relative_intensity": null, "raman_active": true, "kinetic_energy": "S 72%, In 18%", "motion": "stretches In–S"}, {"frequency_cm-1": 193, "symmetry": "B2u (∥ b)", "relative_intensity": 19, "raman_active": false, "kinetic_energy": "S 81%, In 17%", "motion": "stretches In–S"}, {"frequency_cm-1": 194, "symmetry": "B2g", "relative_intensity": null, "raman_active": true, "kinetic_energy": "S 66%, Se 18%, In 16%"}, {"frequency_cm-1": 212, "symmetry": "B3u (∥ a)", "relative_intensity": 22, "raman_active": false, "kinetic_energy": "Se 65%, In 32%", "motion": "stretches In–Se"}, {"frequency_cm-1": 214, "symmetry": "B1g", "relative_intensity": null, "raman_active": true, "kinetic_energy": "In 74%, S 26%"}, {"frequency_cm-1": 214, "symmetry": "Ag", "relative_intensity": null, "raman_active": true, "kinetic_energy": "Se 42%, In 40%, S 18%", "motion": "stretches In–Se"}, {"frequency_cm-1": 216, "symmetry": "B1u (∥ c)", "relative_intensity": 0, "raman_active": false, "kinetic_energy": "In 53%, Se 38%", "motion": "stretches In–Se"}, {"frequency_cm-1": 220, "symmetry": "B3g", "relative_intensity": null, "raman_active": true, "kinetic_energy": "S 93%", "motion": "stretches In–S"}, {"frequency_cm-1": 220, "symmetry": "B2g", "relative_intensity": null, "raman_active": true, "kinetic_energy": "In 42%, Se 41%, S 17%", "motion": "stretches In–Se"}, {"frequency_cm-1": 262, "symmetry": "Au", "relative_intensity": null, "raman_active": false, "kinetic_energy": "S 71%, In 29%", "motion": "stretches In–S"}, {"frequency_cm-1": 265, "symmetry": "B3u (∥ a)", "relative_intensity": 100, "raman_active": false, "kinetic_energy": "S 70%, In 28%", "motion": "stretches In–S"}, {"frequency_cm-1": 269, "symmetry": "Ag", "relative_intensity": null, "raman_active": true, "kinetic_energy": "S 82%, In 18%", "motion": "stretches In–S"}, {"frequency_cm-1": 270, "symmetry": "B1u (∥ c)", "relative_intensity": 18, "raman_active": false, "kinetic_energy": "S 81%, In 19%", "motion": "stretches In–S"}, {"frequency_cm-1": 279, "symmetry": "B3g", "relative_intensity": null, "raman_active": true, "kinetic_energy": "S 87%", "motion": "stretches In–S"}, {"frequency_cm-1": 282, "symmetry": "Au", "relative_intensity": null, "raman_active": false, "kinetic_energy": "S 89%", "motion": "stretches In–S"}, {"frequency_cm-1": 283, "symmetry": "B2u (∥ b)", "relative_intensity": 2, "raman_active": false, "kinetic_energy": "S 98%", "motion": "stretches In–S"}, {"frequency_cm-1": 292, "symmetry": "Ag", "relative_intensity": null, "raman_active": true, "kinetic_energy": "S 86%", "motion": "stretches In–S"}, {"frequency_cm-1": 296, "symmetry": "B1u (∥ c)", "relative_intensity": 0, "raman_active": false, "kinetic_energy": "S 97%", "motion": "stretches In–S"}, {"frequency_cm-1": 307, "symmetry": "B3u (∥ a)", "relative_intensity": 2, "raman_active": false, "kinetic_energy": "S 86%", "motion": "stretches In–S"}, {"frequency_cm-1": 310, "symmetry": "B2u (∥ b)", "relative_intensity": 56, "raman_active": false, "kinetic_energy": "S 86%", "motion": "stretches In–S"}, {"frequency_cm-1": 313, "symmetry": "B3u (∥ a)", "relative_intensity": 5, "raman_active": false, "kinetic_energy": "S 95%", "motion": "stretches In–S"}, {"frequency_cm-1": 313, "symmetry": "B2g", "relative_intensity": null, "raman_active": true, "kinetic_energy": "S 86%", "motion": "stretches In–S"}, {"frequency_cm-1": 345, "symmetry": "B1u (∥ c)", "relative_intensity": 57, "raman_active": false, "kinetic_energy": "S 88%", "motion": "stretches In–S"}, {"frequency_cm-1": 378, "symmetry": "B3g", "relative_intensity": null, "raman_active": true, "kinetic_energy": "S 93%", "motion": "stretches In–S"}, {"frequency_cm-1": 379, "symmetry": "B1g", "relative_intensity": null, "raman_active": true, "kinetic_energy": "S 92%", "motion": "stretches In–S"}, {"frequency_cm-1": 382, "symmetry": "Ag", "relative_intensity": null, "raman_active": true, "kinetic_energy": "S 97%", "motion": "stretches In–S"}, {"frequency_cm-1": 386, "symmetry": "B2g", "relative_intensity": null, "raman_active": true, "kinetic_energy": "S 92%", "motion": "stretches In–S"}]}}, "structure": {"origin_choice": 2, "cell": {"a": 7.76, "b": 10.235, "c": 6.12}, "sites": [["In", "4e", 0.25, 0.5095, 0.0135], ["In", "4f", 0.0015, 0.25, 0.5058], ["Se", "2a", 0.25, 0.25, 0.7854], ["S", "2b", 0.25, 0.75, 0.2382], ["S", "8g", 0.004, 0.5639, 0.7522]], "relaxed_in": "r²SCAN+rVV10", "starting_structure": "a calculated one from the Alexandria database"}, "ground_state": {"method": "r²SCAN+rVV10", "program": "dft", "energy_above_hull_meV_per_atom": 69, "magnetic_order": "none"}, "notes_on_the_results": {"notes": ["No line or strength counts as a value, since the structure is unstable.", "The Born charges, as means over directions and each element's atoms, are 3.44 for In, −2.08 for Se and −2.33 for S. A line's dipole needn't follow from the mean Born charges, since their principal values run from 2.74 to 4.15 for In and from −3.05 to −1.50 for S.", "An imaginary frequency means that in r²SCAN+rVV10 the crystal would distort along that vibration. Moving the atoms along the vibration at 34i cm⁻¹ would lower the space group to Pmn2_1.", "The remaining notes are on the crystal's structure and ground state.", "At its size, the gap in r²SCAN+rVV10 is typically 20 to 40% too narrow, by our tests, and can be under half the real one."]}, "run_times": {"this_property": ["r²SCAN+rVV10 finite-difference Γ-point phonons with their ground state, 2 runs (20 atoms): 2.1 min (72 k-points) and 8.4 min (320 k-points) on 16 vCPUs (AMD EPYC).", "r²SCAN DFPT permittivity and Born charges with their ground state (20 atoms, 72 k-points, further k-points of its own for the field's response): 3.0 min on 16 vCPUs (AMD EPYC).", "Together these used 3.6 vCPU-hours."]}}